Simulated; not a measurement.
{"formula": "Ca3MgS4", "space_group": "P4/mmm", "property": "elastic stiffness", "method": {"name": "r²SCAN, from the stresses under strains of about 1% with the atoms relaxed, at 0 K", "program": "dft", "known_error": "In our tests of r²SCAN on semiconductors and insulators without moments, the bulk modulus was typically 6% from the measured one (167 crystals), and the shear modulus 4%, mostly too high (57)."}, "notes": ["The constants are the independent ones, in Voigt's notation, with x along a and y in the plane of a and b.", "The first three moduli are a polycrystal's, as Hill's means of Reuss's and Voigt's bounds, and they give the sound speeds and the Debye temperature. The hydrostatic bulk modulus is a single crystal's, in the limit of zero pressure. The minimum conductivity is Cahill's estimate of what vibrations alone would carry in the same solid fully disordered, at high temperature, and isn't the crystal's.", "An elastically stable crystal can still have unstable vibrations.", "The remaining notes are on the crystal's structure and ground state.", "The gap in r²SCAN is typically 20 to 30% too narrow, by our tests."], "values": {"bulk_modulus_GPa": 64.1, "shear_modulus_GPa": 44.7, "young_modulus_GPa": 109, "poisson_ratio": 0.22, "elastically_stable": true, "elastic_constants_GPa": {"C11": 120, "C12": 42.5, "C13": 28.1, "C33": 140, "C44": 38.8, "C66": 55.6}, "density_g_per_cm3": 2.59, "hydrostatic_bulk_modulus_GPa": 64.1, "bulk_modulus_bounds_GPa": [64.1, 64.1], "shear_modulus_bounds_GPa": [44.1, 45.4], "universal_anisotropy_index": 0.15, "bulk_over_shear_modulus": 1.43, "young_moduli_along_x_y_z_GPa": [102, 102, 130], "linear_compressibilities_along_x_y_z_per_TPa": [5.28, 5.28, 5.03], "longitudinal_sound_speed_km_per_s": 6.91, "transverse_sound_speed_km_per_s": 4.15, "mean_sound_speed_km_per_s": 4.6, "debye_temperature_K": 489, "minimum_lattice_thermal_conductivity_W_per_m_K": 1.1}, "structure": {"cell": {"a": 3.965, "c": 11.123}, "sites": [["Ca", "1a", 0, 0, 0], ["Ca", "2h", 0.5, 0.5, 0.2559], ["Mg", "1b", 0, 0, 0.5], ["S", "1c", 0.5, 0.5, 0], ["S", "1d", 0.5, 0.5, 0.5], ["S", "2g", 0, 0, 0.2608]], "relaxed_in": "r²SCAN", "starting_structure": "a calculated one from the Alexandria database"}, "ground_state": {"method": "r²SCAN", "program": "dft", "energy_above_hull_meV_per_atom": 42, "magnetic_order": "none"}, "run_times": {"this_property": ["r²SCAN relaxation in a fixed cell for the elastic constants (8 atoms, 100 k-points, 3 steps): 7 s on 16 vCPUs (AMD EPYC).", "r²SCAN relaxation in a fixed cell for the elastic constants, 3 runs (8 atoms, 100 k-points): from 10 s (2 steps) to 11 s (3 steps) on 4 vCPUs (AMD EPYC), summing to 31 s.", "Together these used 3.9 vCPU-minutes."]}}